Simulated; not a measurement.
{"formula": "Ce4UO10", "space_group": "I4/m", "property": "Bader charges", "method": {"name": "r²SCAN+U (U = 1 eV on Ce and 1 eV on uranium), with Bader's analysis of the density", "program": "our DFT code", "known_error": "In our tests on over 100 crystals, our DFT code's and VASP's mean charges of an element differed by 0.01 e in the median, and by about 0.3 e at most, in perchlorates, where our DFT code's match a calculation with all the electrons."}, "notes": ["Sites are numbered by element in the order of the structure's list, and are given only where an element's atoms differ by 0.05 e or more.", "A range is over the atoms of one site, which the magnetic order or its distortion makes unlike.", "A Bader charge is not an oxidation state: in a salt it's usually smaller, and in an alloy it also counts how the atoms share the space.", "Our own script averages the atoms' charges, and gives any maximum of the density on a bond between two like atoms of a non-metal or metalloid to those atoms.", "Electrons between the atoms, as in an electride, count as an atom's unless the density has a maximum there.", "The values leave out spin–orbit coupling.", "The remaining notes are on the crystal's structure and ground state.", "The ground state's moments on uranium are the spins alone, without the orbital moments that spin–orbit coupling brings. The real moments on uranium, and their order, may be quite different, or they may vanish.", "An order of f orbitals can distort a crystal far more here than it really does.", "r²SCAN+U can choose the wrong magnetic order, or give one to a crystal that really has none."], "caution": "The crystal's structure or ground state is in some doubt; see the notes after the results.", "values": {"mean_charges_e": {"Ce": 2.38, "U": 2.87, "O": -1.24}, "charges_of_unlike_sites_e": {"Ce": {"from": 2.35, "to": 2.41}}, "mean_basin_volumes_Å3": {"Ce": 15.3, "U": 14.8, "O": 12.6}}, "structure": {"cell": {"a": 8.626, "c": 5.445}, "sites": [["Ce", "8h", 0.1989, 0.4005, 0], ["U", "2a", 0, 0, 0], ["O", "4d", 0, 0.5, 0.25], ["O", "16i", 0.0983, 0.1937, 0.2423]], "relaxed_in": "r²SCAN+U (U = 1 eV on Ce and 1 eV on uranium)", "starting_structure": "a calculated one from the Alexandria database"}, "ground_state": {"method": "r²SCAN+U", "program": "our DFT code", "energy_above_hull_meV_per_atom": 7, "magnetic_order": "ferromagnetic"}, "notes_on_the_results": {"notes": ["The remaining notes are on the crystal's structure and ground state.", "An order of the f orbitals strains the crystal by up to 1.6% and shifts atoms by up to 0.06 Å, which is averaged out in the structure that is given.", "The ground state's Fermi level lies about 0.1 eV above a gap of about 0.8 eV, with 1 electron between them for every 15 atoms.", "The crystal comes out as a metal with its U, which suits insulators: a U favours moments, and an order of charges or orbitals that would open a gap can be missed."]}, "run_times": {"this_property": ["Our DFT code, r²SCAN+U single point with Bader charges (15 atoms, 576 k-points, spin-polarised): 2.7 min on 16 vCPUs (Intel Xeon)."]}}